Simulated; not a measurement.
{"film": "amorphous InGaZnO₄ (cooled at 3 K/ps)", "defect": "one added H", "method": "Plane-wave PAW DFT in VASP 6.6.1, with the potentials In_d, Ga_d_GW, Zn, O and H, at 450 eV, in a periodic amorphous cell of about 72 metal atoms, made self-consistent at the one k-point (¼, ¼, ¼). Each run begins with a rough one in PBEsol, which in a charged cell gives a BRMIX warning, as it starts from neutral atoms. Every run is a single point at a structure that r²SCAN relaxed in our DFT code, in a cell that a learned potential had quenched. A defect's structure is a minimum from a search about one site. It needn't be the lowest there, nor its charge the stable one. The cell has one defect for about 100 O, and a uniform background cancels any charge. Its O are matched to the perfect film's by the least movement, which also names any vacant site, and a distance from the defect is from the nearest of that site and its H. r²SCAN and LAK are meta-GGAs, and HSE06 is a screened hybrid. A quadrupole coupling, as NMR sees it, is C_Q = eQV_zz/h, where V_zz is the largest principal value in size of the electric field gradient at the nucleus, with the atoms at rest and no spin. η is that tensor's asymmetry, from 0 to 1, and near 1 the sign of C_Q means little. Q is 2.85783 for ²H, −25.58 for ¹⁷O, 772 for ¹¹⁵In, 107 for ⁷¹Ga and 122 for ⁶⁷Zn, in mb (Pyykkö, Mol. Phys. 116, 1328, 2018), the last good to 8%. The cores are frozen, so their polarisation is left out. The atoms described are any H, any hydroxyl's O, the nearest metal to any H on metal and, where electrons are trapped, the nearby metal or pair of metals whose spheres gain most s electrons in r²SCAN. Beside an H, those must also match the metals that hold the electrons in our DFT code. If that leaves no O or no metal, the most changed one is added, which is that within 4 Å whose 1s level the defect moves most, up or down. In, Ga and Zn count as bonded to O within 2.65, 2.35 and 2.5 Å, and to H within 2.45, 2.2 and 2.25, and H to O within 1.3.", "film's_making": "The film is modelled by 8 cubic, periodic and stoichiometric cells of 168 atoms, with no surface and no hydrogen of their own. A learned potential cooled each from a melt, at 3 K/ps from 1,900 to 700 K, at no pressure. r²SCAN relaxed the cells to zero pressure, though a cube keeps a shear stress of about 1 GPa, and aged them: it put a vacancy (neutral, and +2) or a proton at each O, or a hydride beside each metal atom, relaxed, undid that and relaxed again, and kept any form that was over 0.04 eV lower with no O–O or metal–metal bond. A wider search can still find lower ones. A sputtered or ALD film isn't made so, and its structure may differ.", "known_errors": "Against PySCF's r²SCAN with all electrons in 11 small molecules, the gradients at In, Ga and Zn were on average 10 to 12% too small with the usual potentials, and 2 to 4% with semicore ones, which free the next s and p shells. With either they were about 4% too small at O, and 3% too large at H. In four cells of amorphous InGaZnO₄, semicore potentials raised In's by 10%, Ga's by 9% and Zn's by 4%. No value here is corrected for that. In five defects' cells with the usual potentials, a cutoff of 600 eV or four k-points moved an element's in r²SCAN by under 1% on average. No larger cell was tried, and no second code has repeated a film.", "lab_check": "Against seven measured couplings of Zn, Ga and O in crystalline oxides and hydroxides, r²SCAN's median miss was 20%, which misses our bar of 15%, LAK's 20% and HSE06's 18%. r²SCAN's were 20 to 26% too small at three Ga, 43% at the one Zn, and up to 17% too large at three O. With semicore potentials, which we tried afterwards, its median miss was 18%. We found none at In or H, or in a film.", "series": "Quadrupole couplings: added H atoms in amorphous InGaZnO₄ (cooled at 3 K/ps)", "cell": {"name": "cell 4, site 151", "atoms_with_no_defect": "In24 Ga24 Zn24 O96", "side_Å": 12.76, "film's_density_g/cm³": 5.88}, "charge": "+1", "hydrogen_is": "a hydroxyl", "atoms_within_4_Å_of_the_defect_or_described_below,_by_their_numbers_in_this_cell,_xyz_in_Å": "H 168: 0.00 0.00 0.00; O 106: -0.64 0.75 0.28; O 111: 0.55 -1.29 -0.51; Ga 26: 0.12 -2.26 0.96; Ga 41: -0.54 -1.56 -1.96; In 1: -0.48 2.10 -1.47; In 5: -2.68 0.02 0.00; In 23: -0.39 0.86 2.52; O 164: -0.05 0.03 -2.75; O 102: -0.26 -1.33 2.48; Zn 48: 1.87 0.19 -2.20; O 121: 1.54 1.99 -1.67; O 133: 1.54 1.43 2.35; O 80: -2.37 -1.43 -1.75; O 81: -2.47 0.25 2.21; O 94: -2.49 1.73 -1.48; O 76: -1.07 -3.49 0.18; O 143: 3.30 -0.83 -1.58; O 153: -0.41 3.86 -0.13; O 140: -3.30 -1.99 0.94; O 96: 1.41 -3.39 1.56", "nuclei": [{"nucleus": "²H of atom 168", "is": "a hydroxyl's H", "neighbours_(and_how_many_O_each_metal_has)": "nearest O at 1.021 and 1.49 Å; its O has In at 2.19 Å (6 O), In at 2.21 Å (6 O), In at 2.26 Å (6 O)", "C_Q_MHz": {"r²SCAN": 0.145, "LAK": 0.14, "HSE06": 0.145}, "η": {"r²SCAN": 0.08, "LAK": 0.09, "HSE06": 0.08}}, {"nucleus": "¹⁷O of atom 106", "is": "a hydroxyl's O", "neighbours_(and_how_many_O_each_metal_has)": "In at 2.19 Å (6 O), In at 2.21 Å (6 O), In at 2.26 Å (6 O); H at 1.021 Å", "from_the_defect_Å": 1.02, "in_the_perfect_film": "In at 2.06 Å (6 O), In at 2.09 Å (5 O), In at 2.13 Å (6 O)", "moved_from_there_Å": 0.19, "in_the_perfect_film_in_r²SCAN": {"C_Q_MHz": 3.91, "η": 0.47}, "C_Q_MHz": {"r²SCAN": -2.76, "LAK": -3.1, "HSE06": -2.72}, "η": {"r²SCAN": 0.19, "LAK": 0.21, "HSE06": 0.16}}, {"nucleus": "¹¹⁵In of atom 5", "is": "the most changed metal within 4 Å", "neighbours": "O at 2.03, 2.19, 2.24, 2.26, 2.29 and 2.30 Å; nearest metal Zn at 3.21 Å", "from_the_defect_Å": 2.68, "in_the_perfect_film": "O at 2.03, 2.06, 2.29, 2.31, 2.32 and 2.34 Å; nearest metal Zn at 3.20 Å", "moved_from_there_Å": 0.04, "in_the_perfect_film_in_r²SCAN": {"C_Q_MHz": -358, "η": 0.33}, "C_Q_MHz": {"r²SCAN": -214, "LAK": -211, "HSE06": -222}, "η": {"r²SCAN": 0.79, "LAK": 0.79, "HSE06": 0.8}}], "other_atoms_within_4_Å": {"columns": "the atom (and its neighbours), its distance from the defect in Å, C_Q in MHz in the perfect film in r²SCAN, the same here in r²SCAN, LAK and HSE06, and η here in r²SCAN", "rows": ["O 111 (Ga2, was Ga2Zn) 1.49 5.19 3.47 3.26 3.61 0.98", "Ga 26 (4 O) 2.46 -19.0 14.9 14.7 15.6 0.77", "Ga 41 (4 O) 2.57 16.6 10.8 10.9 11.2 0.63", "In 1 (6 O) 2.60 -325 -382 -381 -405 0.46", "In 23 (6 O, was 5 O) 2.69 -265 -286 -285 -303 0.97", "O 164 (InGa2Zn) 2.75 3.52 2.49 2.37 2.62 0.60", "O 102 (In2Ga) 2.83 3.60 3.82 3.62 3.94 0.77", "Zn 48 (4 O) 2.89 34.7 -27.6 -27.9 -28.9 0.93", "O 121 (In2Zn) 3.02 5.13 4.38 3.96 4.63 0.45", "O 133 (In2Zn) 3.16 4.33 4.40 4.09 4.61 0.85", "O 80 (In2GaZn) 3.27 2.57 2.44 2.35 2.55 0.42", "O 81 (In4) 3.32 -1.59 1.92 1.82 1.99 0.27", "O 94 (In3) 3.37 3.52 4.03 3.63 4.30 0.31", "O 76 (InGaZn2) 3.65 -2.62 -2.49 -2.39 -2.59 0.71", "O 143 (GaZn2) 3.75 4.55 5.55 5.17 5.69 0.45", "O 153 (In3Ga) 3.88 4.27 4.39 4.13 4.55 0.43", "O 140 (In2GaZn) 3.96 3.19 -3.21 -3.10 -3.32 1.00", "O 96 (Ga3) 3.99 5.16 5.32 4.93 5.55 0.34"]}, "run_times": ["r²SCAN ground state, with core levels and field gradients, in VASP, 2 runs (168 to 169 atoms): 791 to 926 s each on 16 vCPUs (AMD EPYC).", "LAK ground state, with core levels and field gradients, in VASP (169 atoms): 705 s on 16 vCPUs (Intel Xeon).", "HSE06 ground state, with core levels and field gradients, in VASP (169 atoms): 2,412 s on 16 vCPUs (Intel Xeon)."]}